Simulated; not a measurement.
{"formula": "Sr3LaY3Te8", "space_group": "R-3m", "property": "relaxed structure and formation energy", "method": {"name": "r²SCAN+rVV10", "program": "dft"}, "notes": ["A learned potential took the relaxation's first steps, and DFT finished it. No distortion of lower symmetry was looked for, except any that an order of spins or orbitals brings, so the crystal may be unstable against one.", "The values with spin–orbit coupling rest on a further run, with no atom moved. All the others leave it out.", "The hull is built from a list of measured and predicted phases of these elements, in the same method. Most of those were relaxed by a learned potential and then loosely by DFT, which in a few left the potential's cell as it was.", "In our tests the cohesive energies of 22 transition metals missed by 0.4 eV per atom on average, and a compound carries its elements' errors in proportion.", "The states at the Fermi level are averaged over about 0.1 eV.", "A label such as Te1 counts that element's sites, in the structure's order.", "Our list of phases has no other structure of this formula, so none was compared."], "values": {"formation_energy_eV_per_atom": -1.808, "energy_above_hull_meV_per_atom": 41, "cohesive_energy_eV_per_atom": 4.68, "band_gap_eV": 0.0, "states_at_fermi_level_per_eV_per_atom": 0.32, "unenhanced_sommerfeld_coefficient_mJ_per_K2_per_mol_of_atoms": 0.76, "density_g_per_cm3": 5.43, "volume_Å3_per_atom": 34.44, "magnetic_order": "none", "formation_energy_with_spin_orbit_eV_per_atom": -1.799, "band_gap_with_spin_orbit_eV": 0.0, "states_at_fermi_level_with_spin_orbit_per_eV_per_atom": 0.32, "dimensions_of_bonding": 3, "is_polar": false, "nearest_neighbours_Å": {"Y–Te": 3.09, "La–Te": 3.24, "Sr–Te": 3.27}, "neighbours": {"Sr": "6 Te (2 at 3.27 and 4 at 3.28 Å) [SrTe₆ octahedron, angles 86 to 94°]", "La": "6 Te at 3.24 Å [LaTe₆ octahedron]", "Y": "6 Te (4 at 3.09 and 2 at 3.11 Å) [YTe₆ octahedron, angles 86 to 94°]", "Te1": "3 Y at 3.11 Å and 3 Sr at 3.27 Å", "Te2": "2 Y at 3.09 Å, 1 La at 3.24 Å and 2 Sr at 3.28 Å"}, "lowest_mixture_of_other_formulas": [{"formula": "Y5Te6", "space_group": "C2/m", "share_of_atoms": 0.44, "formation_energy_eV_per_atom": -1.663, "structure_is_from": "Alexandria"}, {"formula": "SrTe", "space_group": "Fm-3m", "share_of_atoms": 0.373, "formation_energy_eV_per_atom": -2.04, "structure_is_from": "the Materials Project"}, {"formula": "SrLa5Te8", "space_group": "I-4", "share_of_atoms": 0.187, "formation_energy_eV_per_atom": -1.899, "structure_is_from": "Alexandria"}], "energy_above_that_mixture_meV_per_atom": 41}, "structure": {"cell": {"a": 8.9, "c": 22.595}, "sites": [["Sr", "9d", 0.5, 0, 0.5], ["La", "3a", 0, 0, 0], ["Y", "9e", 0.5, 0, 0], ["Te", "6c", 0, 0, 0.256], ["Te", "18h", 0.1587, 0.8413, 0.5867]], "relaxed_in": "r²SCAN+rVV10", "before_relaxation": {"source": "a calculated one from the Alexandria database", "space_group": "R-3m", "cell": {"a": 8.952, "c": 22.805}, "sites": [["Sr", "9d", 0.5, 0, 0.5], ["La", "3a", 0, 0, 0], ["Y", "9e", 0.5, 0, 0], ["Te", "6c", 0, 0, 0.2563], ["Te", "18h", 0.1592, 0.8408, 0.5873]]}}, "notes_on_the_results": {"notes": ["Through its 6 Te, Sr shares edges with 4 Sr, 2 La and 4 Y, and corners with 6 Y. Through its 6 Te, La shares edges with 6 Sr and 6 Y. Through its 6 Te, Y shares edges with 4 Sr, 2 La and 4 Y, and corners with 6 Sr.", "The formation energy is relative to fcc Sr (ferromagnetic in r²SCAN+rVV10, unlike the real metal; the moments lower that metal by about 8 meV per Sr atom), double hcp La, hcp Y (ferromagnetic in r²SCAN+rVV10, unlike the real metal; the moments lower that metal by about 40 meV per Y atom) and trigonal Te.", "No lower state came from starting with parallel or opposed spins. The first, coarse run had moments, which died in the relaxation.", "Its Fermi level lies about 0.8 eV above a gap of about 1.1 eV, with 2 electrons between them for every 15 atoms."], "on_the_method": {"known_error": "On compounds with a large volume per atom in our tests, it missed measured formation enthalpies by 0.06 eV per atom and volumes by 1.7% on average. Its competing phases and elements may have used any of our builds. Put on one zero, their energies agreed within 0.13 meV per atom in nine of ten, but about one magnetic run in fifty ended in another state."}}, "run_times": {"relaxation_and_ground_state": ["The learned potential PET-MAD, first guess at the structure, which DFT may not use (15 atoms): 9 s on 4 vCPUs (Intel Xeon).", "r²SCAN+rVV10 single point, 2 runs (15 atoms): 19 s (16 k-points, spin-polarised) and 29 s (4×4×4 k-mesh, light settings) on 4 vCPUs (Intel Xeon).", "r²SCAN+rVV10 single point, 7 runs: from 5 s (15 atoms, 4×4×4 k-mesh, spin-polarised, light settings) to 43 s (30 atoms, 32 k-points, spin-polarised, light settings) on 16 vCPUs, summing to 2.0 min.", "r²SCAN+rVV10 relaxation, 2 runs (15 atoms, 108 k-points, spin-polarised, 6 steps): 29 to 32 s each on 16 vCPUs (Intel Xeon).", "r²SCAN+rVV10 single point with band energies (15 atoms, 108 k-points, bands at 60 k-points): 11 s on 16 vCPUs (AMD EPYC).", "r²SCAN+rVV10 single point with density of states (15 atoms, 50 k-points, 400-point k-mesh for the density of states): 19 s on 16 vCPUs (Intel Xeon).", "r²SCAN+rVV10+SOC single point with density of states (15 atoms, 50 k-points, 400-point k-mesh for the density of states): 41 s on 16 vCPUs (Intel Xeon).", "Together these used 70 vCPU-minutes."]}}